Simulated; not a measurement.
{"formula": "Ac2PbAt2", "space_group": "R-3m", "property": "Bader charges", "method": {"name": "r²SCAN+rVV10, with Bader's analysis of the density", "program": "our DFT code", "known_error": "In our tests on over 100 crystals, our DFT code's and VASP's mean charges of an element differed by 0.01 e in the median, and by about 0.3 e at most, in perchlorates, where our DFT code's match a calculation with all the electrons."}, "notes": ["A Bader charge is not an oxidation state: in a salt it's usually smaller, and in an alloy it also counts how the atoms share the space.", "Our own script averages the atoms' charges, and gives any maximum of the density on a bond between two like atoms of a non-metal or metalloid to those atoms.", "The values leave out spin–orbit coupling.", "The remaining notes are on the crystal's structure and ground state.", "Nearly all the compounds of At from which the hull is built are copies of like elements' compounds, so a missing competing phase is likelier than usual.", "Spin–orbit coupling, left out unless a result names it, is strong in At. In our r²SCAN tests it raised four astatides' formation energies by 0.2 eV per At atom, lowered KAtF₄'s by as much, and narrowed the astatides' gaps by up to 0.9 eV.", "The ground state's two gaps alone don't show whether spin–orbit coupling has inverted the bands.", "Without spin–orbit coupling, the gap in r²SCAN+rVV10 of a compound of Pb, Bi or Po can be far wider than the real one, as it is in PbTe and Bi₂Te₃.", "With spin–orbit coupling a gap in r²SCAN+rVV10 is usually too narrow, unless the bands are inverted, so it needn't be nearer the real one than the gap without."], "structure": {"cell": {"a": 4.849, "c": 33.798}, "sites": [["Ac", "6c", 0, 0, 0.3877], ["Pb", "3a", 0, 0, 0], ["At", "6c", 0, 0, 0.2155]], "relaxed_in": "r²SCAN+rVV10", "starting_structure": "a guess, made by putting other elements into another crystal's structure, with its cell estimated from like compounds, by learned potentials and a fit to DFT's volumes"}, "values": {"mean_charges_e": {"Ac": 1.75, "Pb": -2.06, "At": -0.72}, "mean_basin_volumes_Å3": {"Ac": 29.8, "Pb": 51.3, "At": 58.7}}, "ground_state": {"method": "r²SCAN+rVV10", "program": "our DFT code", "energy_above_hull_meV_per_atom": 0, "magnetic_order": "none"}, "run_times": {"this_property": ["Our DFT code, r²SCAN+rVV10 single point with Bader charges (5 atoms, 242 k-points): 36 s on 4 vCPUs (Intel Xeon)."]}}